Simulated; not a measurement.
{"formula": "KAs", "space_group": "P2_12_12_1", "property": "relaxed structure and formation energy", "method": {"name": "r²SCAN+rVV10", "program": "dft", "known_error": "On compounds with a large volume per atom in our tests, it missed measured formation enthalpies by 0.06 eV per atom and volumes by 1.7% on average. Its competing phases and elements may have used one too. Put on one zero, their energies agreed within 0.13 meV per atom in nine of ten, but about one magnetic run in fifty ended in another state."}, "notes": ["A learned potential took the relaxation's first steps, and DFT finished it. No distortion of lower symmetry was looked for, except any that an order of spins or orbitals brings, so the crystal may be unstable against one.", "The hull is built from a list of measured and predicted phases of these elements, in the same method. Most of those were relaxed by a learned potential and then loosely by DFT, which in a few left the potential's cell as it was.", "A label such as K1 counts that element's sites, in the structure's order.", "The formation energy is relative to bcc K and grey As."], "caution": "Some of these results are doubtful; see the notes after them.", "values": {"formation_energy_eV_per_atom": -0.592, "energy_above_hull_meV_per_atom": 0, "cohesive_energy_eV_per_atom": 2.58, "band_gap_eV": 1.0, "gap_is_direct": true, "least_direct_gap_eV": 1.0, "density_g_per_cm3": 3.11, "volume_Å3_per_atom": 30.48, "magnetic_order": "none", "dimensions_of_bonding": 3, "is_polar": false, "nearest_neighbours_Å": {"As–As": 2.48, "K–As": 3.28}, "neighbours": {"K1": "6 As at 3.29 to 3.55 Å [1 more As at 3.83 Å]", "K2": "8 As (5 at 3.28 to 3.42 and 3 at 3.86 to 4.09 Å) and 4 K (1 at 3.58, 1 at 3.67 and 2 at 4.05 Å)", "As1": "2 As at 2.48 and 2.50 Å (117° apart) and 6 K at 3.28 to 3.47 Å", "As2": "2 As at 2.48 and 2.50 Å (111° apart) and 9 K at 3.30 to 4.17 Å"}, "lowest_mixture_of_other_formulas": [{"formula": "K5As4", "space_group": "C2/m", "share_of_atoms": 0.643, "formation_energy_eV_per_atom": -0.586, "structure_is_from": "the Materials Project"}, {"formula": "K2As3", "space_group": "Fmmm", "share_of_atoms": 0.357, "formation_energy_eV_per_atom": -0.531, "structure_is_by_analogy": true}], "energy_above_that_mixture_meV_per_atom": -26}, "measured": ["Measured at an unlisted temperature: a = 6.425 Å, b = 6.681 Å and c = 11.602 Å (Hönle et al., Zeitschrift für Kristallographie - New Crystal Structures 217, 483, 2002; COD 8100816). The relaxed volume is 2.1% smaller. In the measured cell, the relaxed fractional coordinates put every atom within 0.04 Å of its measured place.", "Measured: formation enthalpy -102.9 kJ/mol (298 K).", "Measured: volume 31.13 Å³/atom (293 K, diffraction).", "Measured: volume 34.11 Å³/atom (diffraction)."], "structure": {"cell": {"a": 6.398, "b": 6.62, "c": 11.515}, "sites": [["K", "4a", 0.0962, 0.1072, 0.4172], ["K", "4a", 0.1714, 0.343, 0.7838], ["As", "4a", 0.0914, 0.5633, 0.5315], ["As", "4a", 0.1726, 0.1777, 0.1142]], "relaxed_in": "r²SCAN+rVV10", "before_relaxation": {"source": "a measured one from the Crystallography Open Database", "space_group": "P2_12_12_1", "cell": {"a": 6.425, "b": 6.681, "c": 11.602}, "sites": [["K", "4a", 0.0969, 0.1089, 0.4168], ["K", "4a", 0.1695, 0.3471, 0.7856], ["As", "4a", 0.0925, 0.5645, 0.5326], ["As", "4a", 0.1698, 0.1777, 0.1126]]}}, "notes_on_the_results": {"notes": ["Another structure of this formula, one built by analogy with a form of KSb, in space group P2_1/c, is level with the crystal, and has nearly the same volume.", "No moments survive from a start with parallel spins.", "The band gap is direct, at Γ.", "At its size, the gap in r²SCAN+rVV10 is typically 20 to 40% too narrow, by our tests, and can be under half the real one."]}, "run_times": {"relaxation_and_ground_state": ["r²SCAN+rVV10 single point (16 atoms, 18 k-points, spin-polarised): 13 s on 16 vCPUs (Intel Xeon).", "r²SCAN+rVV10 single point (16 atoms, 90 k-points): 39 s on 4 vCPUs (Intel Xeon 6975P-C).", "r²SCAN+rVV10 relaxation (16 atoms, 48 k-points, 5 steps): 14 s on 16 vCPUs (AMD EPYC).", "r²SCAN+rVV10 single point with band energies (16 atoms, 48 k-points, bands at 68 k-points): 30 s on 16 vCPUs (AMD EPYC).", "r²SCAN+rVV10 single point with band energies (16 atoms, 48 k-points, bands at 4 k-points): 15 s on 4 vCPUs (AMD EPYC 9R45).", "Together these used 19 vCPU-minutes."]}}